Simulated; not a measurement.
{"formula": "InTa3O9", "space_group": "Pnma", "property": "spin–orbit splittings at the band edges", "method": {"name": "r²SCAN with spin–orbit coupling", "program": "dft", "known_error": "In our tests on 11 semiconductors with no atom heavier than tellurium, r²SCAN's split-off energies were typically 5% under the measured ones (in Carrier and Wei, arXiv:cond-mat/0403409), while its gaps are usually too narrow, and its spin splittings have had only one test against measurement (Sakano et al., arXiv:1205.3005)."}, "notes": ["The bands, and so the gap, were made self-consistent with spin–orbit coupling, with no atom moved.", "The crystal has an inversion, which with time reversal keeps every level twofold, so no band's spins are split.", "Coordinates of k are in the reciprocal axes of the conventional cell.", "The remaining notes are on the crystal's structure and ground state.", "The gap in r²SCAN is typically 20 to 30% too narrow, by our tests."], "caution": "The crystal's structure or ground state is in some doubt; see the notes after the results.", "structure": {"cell": {"a": 6.339, "b": 7.514, "c": 12.391}, "sites": [["In", "4c", 0.0558, 0.25, 0.4648], ["Ta", "4a", 0, 0, 0], ["Ta", "8d", 0.1963, 0.0025, 0.7121], ["O", "4c", 0.1457, 0.25, 0.6578], ["O", "4c", 0.2988, 0.25, 0.2011], ["O", "4c", 0.4096, 0.25, 0.4719], ["O", "8d", 0.0077, 0.0522, 0.8424], ["O", "8d", 0.1099, 0.0399, 0.3338], ["O", "8d", 0.2043, 0.5498, 0.5358]], "relaxed_in": "r²SCAN", "starting_structure": "a calculated one from the Alexandria database"}, "values": {"r²SCAN_gap_without_the_coupling_eV": 2.82, "r²SCAN_gap_with_the_coupling_eV": 2.81, "valence_top_at": "Γ", "conduction_bottom_at": "zone-boundary point k = (0.5, 0, 0.5)", "valence_spin_splitting_meV": 0, "valence_spin_splitting_coefficient_α_eV_Å": 0, "conduction_spin_splitting_meV": 0, "conduction_spin_splitting_coefficient_α_eV_Å": 0}, "ground_state": {"method": "r²SCAN", "program": "dft", "energy_above_hull_meV_per_atom": 91, "magnetic_order": "none"}, "notes_on_the_results": {"notes": ["Without the coupling, neither edge is a threefold level that lies clear of the other bands, so no split-off energy is given.", "The remaining notes are on the crystal's structure and ground state.", "Another structure of this formula, one from the Materials Project in space group P2_1/m, lies 36 meV per atom below the crystal."]}, "run_times": {"this_property": ["r²SCAN+SOC single point with band energies (52 atoms, 18 k-points, with a search for the band edges over many further k-points): 91 s on 16 vCPUs (Intel Xeon)."]}}